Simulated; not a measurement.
{"material": "amorphous Zr₀.₆Al₀.₄O₁.₈ on Ge", "family": "amorphous insulators on silicon, germanium and other cubic channels", "design": {"channel": "Ge", "host": "Zr", "guest": "Al", "share": 0.4, "nitrogen": 0}, "what": "one periodic stack of amorphous Zr₀.₆Al₀.₄O₁.₈ and Ge(001), with two interfaces", "formula": "Al18Zr27Ge88O97", "method": "A stack is periodic, with two abrupt interfaces on Ge(001), and has no native oxide, interlayer, hydrogen or fixed charge. The insulator has just enough extra anions to take the electrons of the faces' cut bonds. The insulator was melted and quenched between the faces by the learned potential PET-MAD, with every mass set to 25 u, under restraints that keep the channel whole, its back bonds free of anions, the anions apart and the film unpolarised. Then r²SCAN relaxed it for up to about eight steps at one k-point, with the channel's inner planes held, and lined up the two sides by the potentials at their atoms. The insulator's edges are medians over 6 cells of the glass alone, which PET-MAD quenched and r²SCAN relaxed. They are from PBE0 with 1/ε∞ of exact exchange, in one snapshot of PET-MAD's zero-point and 300 K vibrations. The channel's edges are HSE06's at r²SCAN's lattice, with the valence edge raised as spin–orbit coupling raises r²SCAN's. The code is our DFT code, but for the channel's lattice and spin–orbit shift and the glass's ε∞, which are VASP's.", "check_against_measurements": {"summary": "This method failed its check, against internal photoemission from one group on 12 channels and photoemission from seven groups on silicon. Between channels, a change in the insulator's conduction edge over the channel's valence edge was 0.68 eV off (root mean square), where 0.5 was allowed and predicting no change gives 0.70. A change of insulator was 0.69 eV off for electrons, against 0.64, and 0.87 for holes, against 0.92. Without silica, both were about twice as far off as predicting no change. Against internal photoemission, the conduction edges of insulators other than silica lay 0.5 eV too low on silicon, on average, and 0.5 eV too high on germanium. Barriers for holes were 0.7 eV too high on average, and Al₂O₃'s and HfO₂'s on silicon 0.9 to 2.3 eV too high. Nine of the alloy channels weren't compared, SiGe among them. The channel's gap, which the barrier for electrons subtracts, is unchecked, as are the density, the permittivity and the bonds.", "properties": {}}, "caveats": ["The potential feels no long-range field, and it sets where the ions near the interface end up, and so the interface's dipole. Melting eight pairs again in r²SCAN moved their mean barriers by up to 0.7 eV, and the standard errors leave that out.", "A stack has a gap if r²SCAN gives it over 0.3 eV at its one k-point. The others are averaged in, and the mean is unsound if they are the majority.", "By our own rule, a cell is partly crystallised if its cations' strongest Bragg peak is over half a perfect crystal's. Glassy ones have 0.15 to 0.4 of it, and some lie between.", "The hybrid's gaps of these glasses can miss those of real films by about 2 eV either way. Silica's is 9.9 eV against a measured 8.9 (Afanas'ev and Stesmans, 2000)."], "this_stack": {"electron_barrier_ev": 3.274, "hole_barrier_ev": 2.187, "r2scan_gap_at_one_k_point_ev": 0.104}, "mean_of_all_stacks": {"electron_barrier_ev": 2.466, "hole_barrier_ev": 2.996, "percent_with_a_gap": 80.0}, "partly_crystallised": false, "strongest_bragg_peak_of_the_cations": 0.259, "mean_atom_of_the_channel_faces": {"bonds_to_insulator_anions": 1.812, "bonds_to_insulator_cations": 0.0, "bonds_along_the_face": 0.25, "share_with_under_four_bonds": 0.0}, "largest_force_left_ev_angstrom": 0.079, "quench_ps": 14.4, "structure_from_learned_potential": {"lattice_angstrom": [[11.361, 0.0, 0.0], [0.0, 11.361, 0.0], [0.0, 0.0, 31.854]], "sites_fractional": [["Ge", 0.9871, 0.9935, 0.4482], ["Ge", 0.265, 0.2842, 0.4381], ["Ge", 0.9599, 0.4556, 0.4422], ["Ge", 0.2786, 0.7702, 0.4519], ["Ge", 0.4815, 0.9928, 0.4469], ["Ge", 0.7964, 0.299, 0.452], ["Ge", 0.4768, 0.4844, 0.4508], ["Ge", 0.774, 0.7775, 0.4457], ["Ge", 0.1215, 0.388, 0.3958], ["Ge", 0.3756, 0.1305, 0.4004], ["Ge", 0.1304, 0.876, 0.4059], ["Ge", 0.3797, 0.6296, 0.4035], ["Ge", 0.6284, 0.3771, 0.4075], ["Ge", 0.8761, 0.1364, 0.405], ["Ge", 0.6253, 0.8816, 0.4027], ["Ge", 0.8749, 0.6245, 0.4033], ["Ge", 0.0013, 0.2498, 0.3562], ["Ge", 0.2493, 0.0012, 0.3582], ["Ge", 0.0043, 0.7506, 0.3594], ["Ge", 0.2547, 0.5115, 0.3561], ["Ge", 0.5069, 0.2527, 0.3586], ["Ge", 0.7513, 0.0071, 0.3588], ["Ge", 0.5041, 0.7524, 0.3581], ["Ge", 0.7471, 0.5018, 0.3586], ["Ge", 0.125, 0.125, 0.3121], ["Ge", 0.375, 0.375, 0.3121], ["Ge", 0.125, 0.625, 0.3121], ["Ge", 0.375, 0.875, 0.3121], ["Ge", 0.625, 0.125, 0.3121], ["Ge", 0.875, 0.375, 0.3121], ["Ge", 0.625, 0.625, 0.3121], ["Ge", 0.875, 0.875, 0.3121], ["Ge", 0.0, 0.0, 0.2675], ["Ge", 0.25, 0.25, 0.2675], ["Ge", 0.0, 0.5, 0.2675], ["Ge", 0.25, 0.75, 0.2675], ["Ge", 0.5, 0.0, 0.2675], ["Ge", 0.75, 0.25, 0.2675], ["Ge", 0.5, 0.5, 0.2675], ["Ge", 0.75, 0.75, 0.2675], ["Ge", 0.125, 0.375, 0.2229], ["Ge", 0.375, 0.125, 0.2229], ["Ge", 0.125, 0.875, 0.2229], ["Ge", 0.375, 0.625, 0.2229], ["Ge", 0.625, 0.375, 0.2229], ["Ge", 0.875, 0.125, 0.2229], ["Ge", 0.625, 0.875, 0.2229], ["Ge", 0.875, 0.625, 0.2229], ["Ge", 0.0, 0.25, 0.1783], ["Ge", 0.25, 0.0, 0.1783], ["Ge", 0.0, 0.75, 0.1783], ["Ge", 0.25, 0.5, 0.1783], ["Ge", 0.5, 0.25, 0.1783], ["Ge", 0.75, 0.0, 0.1783], ["Ge", 0.5, 0.75, 0.1783], ["Ge", 0.75, 0.5, 0.1783], ["Ge", 0.125, 0.125, 0.1337], ["Ge", 0.375, 0.375, 0.1337], ["Ge", 0.125, 0.625, 0.1337], ["Ge", 0.375, 0.875, 0.1337], ["Ge", 0.625, 0.125, 0.1337], ["Ge", 0.875, 0.375, 0.1337], ["Ge", 0.625, 0.625, 0.1337], ["Ge", 0.875, 0.875, 0.1337], ["Ge", 0.0034, 0.9926, 0.0897], ["Ge", 0.2532, 0.2538, 0.0894], ["Ge", 0.0003, 0.4991, 0.0866], ["Ge", 0.2567, 0.7475, 0.0892], ["Ge", 0.504, 0.9938, 0.0894], ["Ge", 0.7579, 0.2475, 0.0882], ["Ge", 0.5068, 0.4928, 0.0879], ["Ge", 0.7541, 0.7477, 0.0871], ["Ge", 0.1312, 0.375, 0.0431], ["Ge", 0.3878, 0.1321, 0.0485], ["Ge", 0.1358, 0.8751, 0.0454], ["Ge", 0.3842, 0.6227, 0.0457], ["Ge", 0.6393, 0.3745, 0.0411], ["Ge", 0.8729, 0.1072, 0.045], ["Ge", 0.6318, 0.8754, 0.042], ["Ge", 0.8843, 0.6308, 0.0397], ["Ge", 0.0309, 0.2123, 0.0066], ["Ge", 0.2542, 0.0195, 0.0056], ["Ge", 0.0306, 0.7449, 0.9959], ["Ge", 0.2373, 0.5267, 0.0011], ["Ge", 0.5479, 0.2101, 0.0036], ["Ge", 0.6918, 0.0434, 0.9926], ["Ge", 0.5205, 0.7284, 0.9974], ["Ge", 0.7496, 0.5153, 0.9925], ["O", 0.1066, 0.9765, 0.8337], ["O", 0.0888, 0.4291, 0.6212], ["O", 0.8726, 0.0005, 0.8235], ["O", 0.7305, 0.7379, 0.4948], ["O", 0.8618, 0.7141, 0.5785], ["O", 0.5678, 0.5916, 0.7069], ["Al", 0.3861, 0.309, 0.7674], ["Al", 0.1761, 0.6805, 0.8301], ["Zr", 0.3867, 0.5404, 0.9014], ["O", 0.6964, 0.7903, 0.8973], ["O", 0.9551, 0.1878, 0.7099], ["O", 0.269, 0.4765, 0.6861], ["O", 0.0125, 0.4824, 0.4926], ["Zr", 0.6928, 0.7922, 0.5535], ["O", 0.3658, 0.37, 0.8803], ["O", 0.442, 0.7374, 0.9498], ["O", 0.3949, 0.5849, 0.5701], ["Al", 0.3846, 0.8731, 0.9268], ["O", 0.9513, 0.2535, 0.9626], ["Al", 0.5301, 0.5379, 0.5508], ["O", 0.4151, 0.0716, 0.674], ["O", 0.3517, 0.9672, 0.9691], ["Al", 0.0287, 0.0391, 0.6178], ["O", 0.7462, 0.7864, 0.7288], ["O", 0.9982, 0.8108, 0.9489], ["Zr", 0.9948, 0.1134, 0.8443], ["O", 0.4234, 0.9125, 0.8095], ["O", 0.6423, 0.6333, 0.9781], ["Zr", 0.0124, 0.7636, 0.6072], ["O", 0.3431, 0.9358, 0.7288], ["O", 0.6459, 0.624, 0.5759], ["O", 0.8884, 0.624, 0.7669], ["O", 0.126, 0.0214, 0.7454], ["O", 0.139, 0.2338, 0.8576], ["O", 0.7012, 0.1793, 0.6046], ["O", 0.5017, 0.2364, 0.7945], ["Al", 0.0988, 0.9072, 0.7842], ["O", 0.9999, 0.0412, 0.9054], ["Al", 0.6339, 0.7303, 0.6952], ["O", 0.0568, 0.7501, 0.8535], ["O", 0.9643, 0.8406, 0.6696], ["O", 0.801, 0.0168, 0.7326], ["Zr", 0.7298, 0.319, 0.5668], ["O", 0.2454, 0.7025, 0.4985], ["Zr", 0.9666, 0.0095, 0.7066], ["O", 0.4914, 0.9034, 0.887], ["Zr", 0.2713, 0.701, 0.563], ["O", 0.713, 0.7465, 0.8087], ["O", 0.8932, 0.0501, 0.6443], ["O", 0.5142, 0.2391, 0.9516], ["Zr", 0.5316, 0.1711, 0.6396], ["O", 0.6448, 0.0432, 0.6692], ["O", 0.0681, 0.6405, 0.7153], ["O", 0.0631, 0.1655, 0.5899], ["O", 0.8819, 0.8834, 0.4586], ["O", 0.5635, 0.0337, 0.7503], ["Zr", 0.4258, 0.9823, 0.5452], ["O", 0.7447, 0.6707, 0.6627], ["O", 0.7772, 0.2764, 0.5063], ["Al", 0.4914, 0.9651, 0.7056], ["Al", 0.1443, 0.2885, 0.6084], ["O", 0.8721, 0.2231, 0.8818], ["Al", 0.2883, 0.2565, 0.8538], ["O", 0.7797, 0.5749, 0.8617], ["O", 0.3131, 0.8617, 0.5697], ["O", 0.3092, 0.4929, 0.9554], ["Al", 0.9043, 0.1453, 0.9278], ["O", 0.0296, 0.4155, 0.7519], ["O", 0.2383, 0.2399, 0.6479], ["Zr", 0.8404, 0.4003, 0.8708], ["Zr", 0.134, 0.1537, 0.5263], ["O", 0.3167, 0.2448, 0.7241], ["Zr", 0.7887, 0.8998, 0.7828], ["Al", 0.324, 0.338, 0.6774], ["Zr", 0.136, 0.5617, 0.6621], ["O", 0.3748, 0.8882, 0.4665], ["O", 0.2743, 0.3303, 0.8041], ["O", 0.1449, 0.1189, 0.9859], ["Al", 0.7738, 0.5963, 0.8048], ["O", 0.5221, 0.0551, 0.4935], ["O", 0.7486, 0.4141, 0.7282], ["Zr", 0.5485, 0.7878, 0.8335], ["O", 0.6563, 0.3457, 0.8537], ["Al", 0.7488, 0.0367, 0.626], ["Zr", 0.6187, 0.4179, 0.6853], ["Zr", 0.894, 0.7123, 0.7031], ["Zr", 0.0952, 0.3737, 0.8142], ["Zr", 0.8884, 0.3032, 0.7474], ["O", 0.0903, 0.6373, 0.5619], ["O", 0.1832, 0.6984, 0.6279], ["O", 0.7371, 0.2114, 0.7685], ["O", 0.6309, 0.5421, 0.7917], ["Zr", 0.0406, 0.4729, 0.5534], ["O", 0.735, 0.9251, 0.5901], ["O", 0.4657, 0.3402, 0.6547], ["O", 0.155, 0.2343, 0.471], ["O", 0.6096, 0.1233, 0.8743], ["O", 0.7818, 0.0622, 0.9452], ["O", 0.1184, 0.0311, 0.6636], ["Zr", 0.6477, 0.3567, 0.7897], ["O", 0.3656, 0.3793, 0.4647], ["O", 0.0055, 0.4345, 0.8625], ["Al", 0.6785, 0.1156, 0.7247], ["O", 0.0437, 0.918, 0.5859], ["O", 0.2848, 0.6234, 0.8623], ["Zr", 0.666, 0.6169, 0.907], ["O", 0.551, 0.4673, 0.9144], ["O", 0.3956, 0.152, 0.8611], ["O", 0.5301, 0.5496, 0.4953], ["O", 0.787, 0.4886, 0.9394], ["O", 0.2443, 0.855, 0.9059], ["O", 0.0188, 0.0455, 0.4978], ["O", 0.1293, 0.5579, 0.8014], ["O", 0.4783, 0.4255, 0.7522], ["O", 0.5254, 0.8281, 0.689], ["Zr", 0.5254, 0.2825, 0.8921], ["O", 0.7102, 0.4232, 0.6325], ["O", 0.5835, 0.3927, 0.5589], ["Al", 0.514, 0.5778, 0.7581], ["O", 0.126, 0.6251, 0.9844], ["O", 0.4759, 0.0925, 0.5892], ["Zr", 0.7934, 0.5765, 0.6116], ["O", 0.1551, 0.3327, 0.5534], ["O", 0.2786, 0.079, 0.529], ["O", 0.6212, 0.2428, 0.6979], ["O", 0.2085, 0.7919, 0.788], ["O", 0.9631, 0.8657, 0.7578], ["O", 0.5939, 0.9586, 0.9594], ["Zr", 0.5129, 0.067, 0.8203], ["Al", 0.3507, 0.8319, 0.7699], ["O", 0.6474, 0.9454, 0.8281], ["O", 0.8217, 0.4193, 0.8063], ["O", 0.9514, 0.61, 0.6471], ["Al", 0.0303, 0.5674, 0.7607], ["O", 0.5198, 0.6491, 0.8707], ["O", 0.4484, 0.7078, 0.7776], ["Zr", 0.0813, 0.874, 0.8944], ["Zr", 0.6606, 0.9643, 0.9008], ["Zr", 0.2498, 0.0806, 0.7004], ["O", 0.8701, 0.4416, 0.5716], ["O", 0.5356, 0.8428, 0.5422], ["O", 0.9818, 0.239, 0.7985]]}, "structure_after_r2scan": {"lattice_angstrom": [[11.361, 0.0, 0.0], [0.0, 11.361, 0.0], [0.0, 0.0, 31.854]], "sites_fractional": [["Ge", 0.9839, 0.9928, 0.4449], ["Ge", 0.2587, 0.2781, 0.4384], ["Ge", 0.9539, 0.4485, 0.4422], ["Ge", 0.2728, 0.765, 0.4524], ["Ge", 0.4759, 0.9895, 0.4477], ["Ge", 0.791, 0.2953, 0.4511], ["Ge", 0.4707, 0.4796, 0.4499], ["Ge", 0.7695, 0.7719, 0.4442], ["Ge", 0.1179, 0.3854, 0.3956], ["Ge", 0.3733, 0.1276, 0.4001], ["Ge", 0.1305, 0.8734, 0.4045], ["Ge", 0.3743, 0.6268, 0.4028], ["Ge", 0.6244, 0.3744, 0.4062], ["Ge", 0.8718, 0.1374, 0.4029], ["Ge", 0.6186, 0.8788, 0.4024], ["Ge", 0.8727, 0.619, 0.4022], ["Ge", 0.9995, 0.2489, 0.3554], ["Ge", 0.2487, 0.9992, 0.3575], ["Ge", 0.0018, 0.7486, 0.3595], ["Ge", 0.2514, 0.5075, 0.3561], ["Ge", 0.5038, 0.2507, 0.3582], ["Ge", 0.7491, 0.0037, 0.359], ["Ge", 0.5, 0.7498, 0.3576], ["Ge", 0.7448, 0.4986, 0.3577], ["Ge", 0.125, 0.125, 0.3121], ["Ge", 0.375, 0.375, 0.3121], ["Ge", 0.125, 0.625, 0.3121], ["Ge", 0.375, 0.875, 0.3121], ["Ge", 0.625, 0.125, 0.3121], ["Ge", 0.875, 0.375, 0.3121], ["Ge", 0.625, 0.625, 0.3121], ["Ge", 0.875, 0.875, 0.3121], ["Ge", 0.0, 0.0, 0.2675], ["Ge", 0.25, 0.25, 0.2675], ["Ge", 0.0, 0.5, 0.2675], ["Ge", 0.25, 0.75, 0.2675], ["Ge", 0.5, 0.0, 0.2675], ["Ge", 0.75, 0.25, 0.2675], ["Ge", 0.5, 0.5, 0.2675], ["Ge", 0.75, 0.75, 0.2675], ["Ge", 0.125, 0.375, 0.2229], ["Ge", 0.375, 0.125, 0.2229], ["Ge", 0.125, 0.875, 0.2229], ["Ge", 0.375, 0.625, 0.2229], ["Ge", 0.625, 0.375, 0.2229], ["Ge", 0.875, 0.125, 0.2229], ["Ge", 0.625, 0.875, 0.2229], ["Ge", 0.875, 0.625, 0.2229], ["Ge", 0.0, 0.25, 0.1783], ["Ge", 0.25, 0.0, 0.1783], ["Ge", 0.0, 0.75, 0.1783], ["Ge", 0.25, 0.5, 0.1783], ["Ge", 0.5, 0.25, 0.1783], ["Ge", 0.75, 0.0, 0.1783], ["Ge", 0.5, 0.75, 0.1783], ["Ge", 0.75, 0.5, 0.1783], ["Ge", 0.125, 0.125, 0.1337], ["Ge", 0.375, 0.375, 0.1337], ["Ge", 0.125, 0.625, 0.1337], ["Ge", 0.375, 0.875, 0.1337], ["Ge", 0.625, 0.125, 0.1337], ["Ge", 0.875, 0.375, 0.1337], ["Ge", 0.625, 0.625, 0.1337], ["Ge", 0.875, 0.875, 0.1337], ["Ge", 0.0011, 0.9942, 0.0893], ["Ge", 0.2499, 0.2535, 0.0895], ["Ge", 0.997, 0.4994, 0.087], ["Ge", 0.2533, 0.7493, 0.0897], ["Ge", 0.5008, 0.9967, 0.0899], ["Ge", 0.7544, 0.2488, 0.0883], ["Ge", 0.5041, 0.4939, 0.0884], ["Ge", 0.7541, 0.7475, 0.0879], ["Ge", 0.1235, 0.3724, 0.0433], ["Ge", 0.3814, 0.1302, 0.048], ["Ge", 0.1311, 0.8743, 0.0447], ["Ge", 0.3781, 0.6221, 0.0466], ["Ge", 0.631, 0.3724, 0.0412], ["Ge", 0.8661, 0.1065, 0.0453], ["Ge", 0.6266, 0.872, 0.0441], ["Ge", 0.8777, 0.6279, 0.0397], ["Ge", 0.0212, 0.2108, 0.0043], ["Ge", 0.2471, 0.0197, 0.0044], ["Ge", 0.0245, 0.7403, 0.9969], ["Ge", 0.2309, 0.5249, 0.0022], ["Ge", 0.5412, 0.2064, 0.004], ["Ge", 0.6801, 0.0367, 0.9927], ["Ge", 0.5126, 0.7302, 0.9985], ["Ge", 0.7372, 0.5154, 0.9938], ["O", 0.0839, 0.9567, 0.8319], ["O", 0.0728, 0.4114, 0.6201], ["O", 0.8527, 0.9862, 0.8183], ["O", 0.7529, 0.7489, 0.4965], ["O", 0.8438, 0.6982, 0.5793], ["O", 0.5412, 0.5726, 0.7061], ["Al", 0.3644, 0.2869, 0.7664], ["Al", 0.1529, 0.6609, 0.8302], ["Zr", 0.3672, 0.5235, 0.9001], ["O", 0.674, 0.7757, 0.8941], ["O", 0.9402, 0.1703, 0.708], ["O", 0.2467, 0.4552, 0.6865], ["O", 0.0034, 0.4703, 0.4926], ["Zr", 0.68, 0.7816, 0.553], ["O", 0.3457, 0.3526, 0.8811], ["O", 0.4248, 0.7413, 0.9537], ["O", 0.3779, 0.5701, 0.5673], ["Al", 0.3673, 0.8685, 0.9267], ["O", 0.9418, 0.2432, 0.9595], ["Al", 0.5156, 0.5277, 0.5489], ["O", 0.3988, 0.0506, 0.6749], ["O", 0.3365, 0.9779, 0.9639], ["Al", 0.016, 0.0195, 0.6158], ["O", 0.7213, 0.7694, 0.727], ["O", 0.987, 0.8053, 0.9501], ["Zr", 0.973, 0.0948, 0.8419], ["O", 0.4036, 0.8934, 0.8107], ["O", 0.6281, 0.6308, 0.978], ["Zr", 0.9944, 0.7462, 0.6075], ["O", 0.3253, 0.9131, 0.7298], ["O", 0.6296, 0.6121, 0.5743], ["O", 0.8648, 0.6052, 0.7657], ["O", 0.106, 0.9985, 0.7437], ["O", 0.1185, 0.2157, 0.8565], ["O", 0.6814, 0.1658, 0.6024], ["O", 0.4809, 0.2084, 0.7904], ["Al", 0.073, 0.8861, 0.7825], ["O", 0.9799, 0.025, 0.9035], ["Al", 0.6101, 0.7098, 0.6937], ["O", 0.0367, 0.7299, 0.8555], ["O", 0.9408, 0.8225, 0.6674], ["O", 0.7839, 0.0003, 0.7284], ["Zr", 0.7105, 0.3064, 0.5655], ["O", 0.2336, 0.6996, 0.4986], ["Zr", 0.9487, 0.9914, 0.7043], ["O", 0.4748, 0.8973, 0.8874], ["Zr", 0.2553, 0.6873, 0.5641], ["O", 0.6891, 0.7302, 0.8066], ["O", 0.8799, 0.0353, 0.6413], ["O", 0.5032, 0.2296, 0.952], ["Zr", 0.5115, 0.1522, 0.6395], ["O", 0.6313, 0.0314, 0.6668], ["O", 0.0464, 0.6248, 0.715], ["O", 0.0508, 0.1457, 0.5879], ["O", 0.8777, 0.8814, 0.4367], ["O", 0.5556, 0.001, 0.749], ["Zr", 0.4115, 0.9654, 0.5445], ["O", 0.7228, 0.6467, 0.6631], ["O", 0.7681, 0.268, 0.5043], ["Al", 0.4704, 0.9392, 0.7058], ["Al", 0.1276, 0.2707, 0.607], ["O", 0.8515, 0.2058, 0.8799], ["Al", 0.2676, 0.2404, 0.8543], ["O", 0.7545, 0.555, 0.8599], ["O", 0.3072, 0.8451, 0.5723], ["O", 0.3014, 0.4858, 0.9565], ["Al", 0.8904, 0.1332, 0.9264], ["O", 0.0088, 0.3989, 0.7503], ["O", 0.2205, 0.22, 0.6462], ["Zr", 0.8175, 0.3802, 0.866], ["Zr", 0.1214, 0.1381, 0.5248], ["O", 0.2935, 0.2241, 0.7232], ["Zr", 0.7577, 0.8891, 0.7794], ["Al", 0.3026, 0.3176, 0.6767], ["Zr", 0.1162, 0.5433, 0.6629], ["O", 0.3686, 0.8834, 0.4649], ["O", 0.2567, 0.3124, 0.804], ["O", 0.1355, 0.1174, 0.9858], ["Al", 0.7485, 0.5805, 0.8029], ["O", 0.5124, 0.0529, 0.4942], ["O", 0.728, 0.3946, 0.7249], ["Zr", 0.5316, 0.772, 0.8348], ["O", 0.632, 0.3248, 0.8501], ["Al", 0.7343, 0.0268, 0.6241], ["Zr", 0.5964, 0.4016, 0.6833], ["Zr", 0.8718, 0.6963, 0.703], ["Zr", 0.0762, 0.3553, 0.8125], ["Zr", 0.8693, 0.2845, 0.7451], ["O", 0.0749, 0.6216, 0.5613], ["O", 0.1653, 0.6797, 0.6285], ["O", 0.7187, 0.1915, 0.7657], ["O", 0.609, 0.5211, 0.7897], ["Zr", 0.0245, 0.4576, 0.5541], ["O", 0.7175, 0.9141, 0.589], ["O", 0.4438, 0.3221, 0.6535], ["O", 0.1488, 0.2212, 0.4699], ["O", 0.5915, 0.107, 0.875], ["O", 0.7674, 0.0538, 0.9451], ["O", 0.1035, 0.0092, 0.6617], ["Zr", 0.6245, 0.3345, 0.7862], ["O", 0.3589, 0.3756, 0.4636], ["O", 0.9826, 0.4158, 0.8597], ["Al", 0.6587, 0.0968, 0.722], ["O", 0.032, 0.8973, 0.5844], ["O", 0.2625, 0.6022, 0.8614], ["Zr", 0.6486, 0.6007, 0.9072], ["O", 0.5362, 0.4517, 0.9119], ["O", 0.3773, 0.1379, 0.8611], ["O", 0.523, 0.5506, 0.4934], ["O", 0.7706, 0.4839, 0.9411], ["O", 0.2299, 0.8408, 0.9052], ["O", 0.9986, 0.0338, 0.4966], ["O", 0.1068, 0.54, 0.8005], ["O", 0.4558, 0.4047, 0.7519], ["O", 0.5062, 0.8098, 0.683], ["Zr", 0.5076, 0.2673, 0.8918], ["O", 0.6853, 0.4064, 0.6292], ["O", 0.5664, 0.3811, 0.5538], ["Al", 0.4897, 0.5584, 0.7576], ["O", 0.1234, 0.6251, 0.9844], ["O", 0.4553, 0.076, 0.5886], ["Zr", 0.7748, 0.5595, 0.6114], ["O", 0.1385, 0.3155, 0.5521], ["O", 0.2628, 0.0556, 0.5251], ["O", 0.5949, 0.2259, 0.6978], ["O", 0.1849, 0.7727, 0.7883], ["O", 0.9387, 0.8452, 0.7549], ["O", 0.5853, 0.9418, 0.9619], ["Zr", 0.4919, 0.048, 0.8219], ["Al", 0.3287, 0.8118, 0.7719], ["O", 0.6293, 0.9308, 0.8287], ["O", 0.7987, 0.3986, 0.803], ["O", 0.9325, 0.5904, 0.6466], ["Al", 0.0073, 0.5501, 0.76], ["O", 0.4961, 0.6391, 0.8735], ["O", 0.4276, 0.6889, 0.7781], ["Zr", 0.0663, 0.8595, 0.8937], ["Zr", 0.644, 0.9506, 0.9015], ["Zr", 0.2316, 0.0583, 0.6999], ["O", 0.8527, 0.4274, 0.5708], ["O", 0.5264, 0.8311, 0.5352], ["O", 0.9631, 0.2212, 0.7965]]}, "definitions": "The barrier for holes is the channel's valence edge less the insulator's, and that for electrons is the insulator's conduction edge less the channel's. By our own rule, the glass's valence edge passes over one filled level for every 20 anions, which in oxides usually puts it 0.2 to 0.7 eV under the highest, and with nitrogen can put it further. Its conduction edge passes over up to as many empty levels that are spread over fewer than ten atoms.", "run_times": ["r²SCAN and HSE06 on the channel's crystal in our DFT code (8 atoms): 44 s on 16 vCPUs (Intel Xeon).", "melt, quench and vibrations of the glass with PET-MAD, 6 runs (112 atoms): 2,454 to 3,212 s each on 4 vCPUs (AMD EPYC).", "r²SCAN relaxation of the glass in our DFT code, 6 runs (112 atoms): 98 to 473 s each on 16 vCPUs (AMD EPYC, Intel Xeon).", "levels of the glass in our DFT code, once with HSE06 and twice with dielectric-dependent PBE0, 6 runs (112 atoms): 279 to 484 s each on 16 vCPUs (AMD EPYC, Intel Xeon).", "melt and quench of the insulator on the channel with PET-MAD, 10 runs (230 atoms): 677 to 2,663 s each on 16 vCPUs (AMD EPYC, Intel Xeon).", "r²SCAN relaxation of the stack in our DFT code, 10 runs (230 atoms): 258 to 443 s each on 16 vCPUs (AMD EPYC, Intel Xeon)."]}